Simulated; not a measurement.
{"step": "Si–H + HF → Si–F + H₂", "site": "a dangling bond on Si, backed by three O", "place": "4.6 Å into the amorphous SiO₂ from interface 1, the Si face, (0001), of 4H-SiC under SiO₂", "stack": "SiO₂ on the polar faces of 4H-SiC", "series": ["a molecule that takes the H off one passivated site (at H189, a dangling bond on Si, backed by three O) in a stack of SiO₂ on the polar faces of 4H-SiC, by the molecule", "the step X–H + HF → X–F + H₂ (X is the site's own atom), at the dangling bonds in a stack of SiO₂ on the polar faces of 4H-SiC"], "model": "The clean cell has 282 atoms and is 11.1 × 11.1 Å in the plane. It repeats 15 Å of 4H-SiC and 11 Å of amorphous SiO₂, with no vacuum. In the plane the 4H-SiC has r²SCAN's lattice constant (a = 3.078 Å). The film is one small, fully bonded network of about 2.2 g/cm³, which stands in for the glass. Interface 1 has 11 Si–O bonds to the film, with one C adatom on three Si. Interface 2 has eight C–Si and three C–O bonds to the film. The cell is one of 48 networks that were annealed by switching bonds under a model of springs, with eight H atoms on chosen sorts of site. The learned potential PET-MAD relaxed the lowest, and r²SCAN chose among eight for a low energy, a clean gap, a small field in the channel and a usual density. The cell was aged until 47 anneals and pushes with PET-MAD proposed nothing that r²SCAN put 0.01 eV lower. r²SCAN then relaxed its atoms and its period. A real interface has many local structures, and this is only one.", "method": "Plane-wave PAW DFT in our DFT code, with waves that fade out about a cutoff of 510 eV and end at 561, the one k-point (¼, ¼, ¼) and 0.01 eV of Gaussian smearing. A model of springs sketched routes for this step, with its possible partners and the sides from which they meet. A learned potential followed those, and proposed 2 routes. The meta-GGA r²SCAN took a single point at each one's top, and relaxed the ends of each, with all atoms free in a fixed lattice. It ran a climbing-image nudged elastic band of five inner images on 1 of them. The screened hybrid HSE06 then relaxed that route's ends and band again. The values in the double range-separated hybrid HISS are single points on HSE06's structures. The values in r²SCAN+rVV10 and the GGA RPBE are single points on r²SCAN's structures. The periodic images of each stage's fitted dipole are removed by this study's own model of layered dielectrics. Every functional's start, top and end were solved with a search for lower electronic states. This is one step at one site of one model, and another mechanism can be lower. The energies have no vibrations, tunnelling or temperature.", "known_errors": "Against 10 measured activation energies of H₂'s reaction with dangling bonds and of the H's loss, with zero-point terms, HSE06 was 0.35 eV off on average (16% of their size). That missed our marks, but beat predicting no change between like cases. The others' mean misses were: HISS 0.36 eV (17%), r²SCAN 0.39 eV (18%). At the Si and Ge of a channel, its barriers counted from H₂ in the gas were on average 0.33 eV too low (21%), and its energies to free an H atom 0.48 eV too high (18%). Some of the measured barriers count from H₂ dissolved in the oxide, which could move that first error by 0.1 eV (6%) either way. Those are all in Si, SiGe, SiC or SiO₂, and no other material's, passivant's or step's energy was checked. In 162 cases drawn at random, a wider search from another seed found a top over 0.1 eV lower in r²SCAN for 11, by up to 1.05 eV (65% of its barrier). In 124 cases, VASP's r²SCAN barrier on the same structures differed by 0.01 eV on average (0.9%). A site alone was relaxed once from the clean stack's structure, with no search for lower forms. ", "conventions": "The reaction energy is the end's less the start's. Each is this route's own local minimum, with the reactants or the products side by side, and their lowest form can lie well under it. Atoms keep their numbers in the clean stack, but for added ones and the site's own H, which follow those, and z runs across the layers. Each near atom is given in one periodic image, so a bond may cross the cell's edge. An IAO charge is an atom's charge in our DFT code's intrinsic atomic orbitals.", "bonds_in_HSE06": {"broken": ["Si188–H283", "F284–H285"], "formed": ["Si188–F284", "H283–H285"]}, "barrier_eV": {"HSE06": 1.69, "HISS": 1.81, "r²SCAN": 1.58, "r²SCAN+rVV10": 1.59, "RPBE": 1.57}, "reverse_barrier_eV": {"HSE06": 2.67, "HISS": 2.85, "r²SCAN": 2.68, "r²SCAN+rVV10": 2.68, "RPBE": 2.47}, "reaction_energy_eV": {"HSE06": -0.98, "HISS": -1.04, "r²SCAN": -1.1, "r²SCAN+rVV10": -1.09, "RPBE": -0.91}, "eV over the neutral passivated site alone and HF in the gas": {"start": {"HSE06": -0.17, "HISS": -0.2, "r²SCAN": -0.31, "r²SCAN+rVV10": -0.46, "RPBE": 0.06}, "top": {"HSE06": 1.52, "HISS": 1.61, "r²SCAN": 1.27, "r²SCAN+rVV10": 1.12, "RPBE": 1.63}, "end": {"HSE06": -1.15, "HISS": -1.25, "r²SCAN": -1.41, "r²SCAN+rVV10": -1.56, "RPBE": -0.85}}, "eV over the neutral passivated site alone and H₂ in the gas": {"start": {"HSE06": 1.07, "HISS": 1.1, "r²SCAN": 1.14, "r²SCAN+rVV10": 1.03, "RPBE": 1.17}, "top": {"HSE06": 2.76, "HISS": 2.91, "r²SCAN": 2.72, "r²SCAN+rVV10": 2.62, "RPBE": 2.74}, "end": {"HSE06": 0.09, "HISS": 0.06, "r²SCAN": 0.04, "r²SCAN+rVV10": -0.06, "RPBE": 0.27}}, "reaction_energy_between_the_separated_parts_eV": {"HSE06": -1.24, "HISS": -1.3, "r²SCAN": -1.45, "r²SCAN+rVV10": -1.5, "RPBE": -1.12}, "agreement_of_the_functionals": {"spread_of_the_barrier": "0.24 eV, or 14% of HSE06's barrier", "all_give_the_reaction_energy_one_sign": true}, "paths": {"HSE06": {"distance_along_it_angstrom": [0.0, 2.08, 5.07, 7.13, 9.99, 12.49, 13.85], "uncorrected_energy_eV": [0.0, 0.06, 0.23, 1.69, -0.65, -0.95, -0.98], "lengths_angstrom": {"Si188–H283": [1.46, 1.46, 1.45, 1.65, 3.4, 4.52, 4.4], "Si188–F284": [3.45, 3.34, 2.72, 1.87, 1.56, 1.57, 1.57], "H283–H285": [3.22, 3.95, 2.31, 0.97, 0.74, 0.74, 0.74], "F284–H285": [0.93, 0.93, 0.94, 1.2, 2.45, 2.45, 2.33]}}, "r²SCAN": {"distance_along_it_angstrom": [0.0, 0.62, 3.4, 6.26, 9.07, 11.51, 12.63], "uncorrected_energy_eV": [0.0, 0.04, 0.23, 1.58, -0.75, -1.08, -1.1], "lengths_angstrom": {"Si188–H283": [1.46, 1.46, 1.46, 1.65, 3.24, 4.01, 4.43], "Si188–F284": [3.46, 3.27, 2.82, 1.89, 1.57, 1.57, 1.57], "H283–H285": [3.27, 3.06, 2.64, 0.97, 0.74, 0.74, 0.74], "F284–H285": [0.94, 0.94, 0.93, 1.2, 2.56, 2.85, 2.45]}}}, "hydrogen's_vibrations_in_r²SCAN": {"moving_atoms_with_all_others_held": ["H283", "H285"], "harmonic_modes_per_cm": {"start": [549, 666, 816, 849, 2315, 3607], "top": ["782i", 395, 1094, 1194, 1860, 2153], "end": [109, 226, 274, 293, 363, 4436]}, "zero_point_energy_to_add_eV": {"barrier": {"H": -0.131, "D": -0.092}, "reverse_barrier": {"H": 0.062, "D": 0.044}, "reaction_energy": {"H": -0.192, "D": -0.136}}}, "rates": {"about": "Estimates as (kT/h) exp(−barrier/kT), with any zero-point term above, and with no entropy or tunnelling. They are for atoms that already lie as at that end, so the supply of a reactant isn't in them. A barrier under 0.15 eV has none, nor has a path with no top between its ends, or an end that is held or that lies over a dip. The isotope ratio is from the harmonic partition functions of the modes above. An error of 0.1 eV is a factor of 18 at 125 °C, and of 6 at 400 °C.", "forward at 125 °C": {"log10_per_second": {"HSE06": -6.8, "HISS": -8.3, "r²SCAN": -5.4, "r²SCAN+rVV10": -5.5, "RPBE": -5.3}, "spread_in_decades": 3.0, "rate_over_that_with_D_for_every_moving_H": 3.5}, "forward at 400 °C": {"log10_per_second": {"HSE06": 1.5, "HISS": 0.6, "r²SCAN": 2.3, "r²SCAN+rVV10": 2.2, "RPBE": 2.4}, "spread_in_decades": 1.8, "rate_over_that_with_D_for_every_moving_H": 2.3}, "reverse at 125 °C": {"log10_per_second": {"HSE06": -21.7, "HISS": -23.9, "r²SCAN": -21.8, "r²SCAN+rVV10": -21.8, "RPBE": -19.1}, "spread_in_decades": 4.8, "rate_over_that_with_D_for_every_moving_H": 1.4}, "reverse at 400 °C": {"log10_per_second": {"HSE06": -7.3, "HISS": -8.7, "r²SCAN": -7.4, "r²SCAN+rVV10": -7.4, "RPBE": -5.8}, "spread_in_decades": 2.9, "rate_over_that_with_D_for_every_moving_H": 1.7}}, "electrons_in_HSE06": {"gap of 4H-SiC, eV": 3.13, "start": {"iao_charges": {"H283": -0.15, "F284": -0.52, "H285": 0.47, "Si188": 1.54}}, "top": {"iao_charges": {"H283": -0.14, "F284": -0.52, "H285": 0.32, "Si188": 1.73}}, "end": {"iao_charges": {"H283": -0.02, "F284": -0.53, "H285": 0.01, "Si188": 1.89}}}, "ends_in_HSE06": {"start": [{"atom": "H283", "bonds_angstrom": {"Si188": 1.458}}, {"atom": "F284", "bonds_angstrom": {"H285": 0.934}}, {"atom": "H285", "bonds_angstrom": {"F284": 0.934}}, {"atom": "Si188", "bonds_angstrom": {"H283": 1.458, "O274": 1.605, "O276": 1.639, "O224": 1.652}, "bond_angles_degrees": [103.5, 108.0, 108.0, 109.1, 113.5, 114.1]}], "end": [{"atom": "H283", "bonds_angstrom": {"H285": 0.742}}, {"atom": "F284", "bonds_angstrom": {"Si188": 1.568}}, {"atom": "H285", "bonds_angstrom": {"H283": 0.742}}, {"atom": "Si188", "bonds_angstrom": {"F284": 1.568, "O274": 1.593, "O276": 1.604, "O224": 1.639}, "bond_angles_degrees": [107.1, 108.7, 109.3, 110.0, 110.5, 111.3]}]}, "near_atoms_in_HSE06_angstrom": {"start": {"H285": [2.24, -1.59, 1.55], "H283": [0.18, -0.09, -0.42], "F284": [1.94, -2.1, 2.27], "Si188": [1.21, -1.0, -0.91], "O259": [-2.2, -1.37, 0.74], "O274": [0.83, -2.55, -0.75], "O276": [2.56, -0.84, 0.01], "O224": [1.64, -0.74, -2.49], "O245": [2.13, 2.04, -1.07], "O235": [-0.11, 2.15, -2.33], "O248": [-0.75, -1.44, -2.72], "O254": [0.21, 3.52, -0.13], "Si212": [-2.98, -0.78, 2.05], "Si205": [0.55, -1.11, -3.62], "Si199": [-0.1, -3.82, -1.0], "O231": [-3.58, 0.66, 1.63], "O275": [-2.1, -0.53, 3.38], "O249": [0.43, -0.03, 4.21], "Si203": [4.05, -0.97, -0.65], "O228": [-0.7, 2.17, 4.16], "O255": [-0.54, -2.33, 4.12], "O244": [4.06, -2.26, -1.63], "O252": [-0.13, 4.66, 2.09], "O270": [5.12, -1.19, 0.53], "Si209": [-2.19, 2.54, 4.65], "O263": [0.58, -4.48, 3.74], "H184": [1.61, -1.53, 5.56], "O242": [4.23, -1.56, 4.01], "O240": [2.72, -5.13, 2.08], "O223": [4.92, -3.59, 1.61]}, "top, those over 0.1 Å from the start": {"H285": [0.0, 0.0, 0.0], "H283": [0.08, 0.16, -0.95], "F284": [0.44, -0.63, 0.92], "Si188": [1.23, -1.01, -0.74], "O276": [2.65, -0.78, -0.03], "O224": [1.59, -0.78, -2.38]}, "end, those over 0.1 Å from the start": {"H285": [-0.83, 1.4, 1.13], "H283": [-0.83, 1.72, 1.8], "F284": [0.15, -0.06, -0.4]}}, "run_times": ["r²SCAN relaxation in our DFT code (282 atoms): 48 s on 16 vCPUs (AMD EPYC).", "r²SCAN single point with a search for lower states in our DFT code, 5 runs (282 to 284 atoms): 100 to 354 s each on 16 vCPUs (AMD EPYC, Intel Xeon).", "sketches of the reaction's routes from a model of springs: 3 s on 2 vCPUs (AMD EPYC).", "searches for saddles and their ends with a learned potential, and not DFT (284 atoms): 112 s on one shared H100.", "r²SCAN single point in our DFT code, 2 runs (284 atoms): 48 to 121 s each on 16 vCPUs (Intel Xeon, Intel Xeon 6975P-C).", "r²SCAN relaxation of a reaction's end in our DFT code, 5 runs (282 to 284 atoms): 51 to 156 s each on 16 vCPUs (AMD EPYC, AMD EPYC 9755, AMD EPYC 9R45, Intel Xeon).", "r²SCAN elastic band in our DFT code (284 atoms): 1,846 s on 16 vCPUs (Intel Xeon).", "HSE06 relaxation in our DFT code (282 atoms): 221 s on 16 vCPUs (AMD EPYC).", "HSE06 single point with a search for lower states in our DFT code (282 atoms): 29 s on one H200.", "HSE06 relaxation of a reaction's end in our DFT code, 2 runs (284 atoms): 209 to 337 s each on 16 vCPUs (AMD EPYC, Intel Xeon).", "HSE06 elastic band in our DFT code (284 atoms): 3,346 s on 32 vCPUs (AMD EPYC).", "HSE06 single point with a search for lower states in our DFT code, 4 runs (282 to 284 atoms): 31 to 32 s each on one H100.", "HSE06 relaxation of a reaction's end in our DFT code (282 atoms): 15 s on one H200.", "HISS single point with a search for lower states in our DFT code, 3 runs (284 atoms): 46 s each on one H100.", "HISS single point with a search for lower states in our DFT code, 2 runs (282 atoms): 49 to 53 s each on one H200.", "RPBE single point with a search for lower states in our DFT code, 5 runs (282 to 284 atoms): 92 to 255 s each on 16 vCPUs (AMD EPYC, Intel Xeon).", "r²SCAN+rVV10 single point with a search for lower states in our DFT code, 5 runs (282 to 284 atoms): 80 to 238 s each on 16 vCPUs (AMD EPYC, Intel Xeon).", "r²SCAN displacements of hydrogen in our DFT code, 3 runs (284 atoms): 211 to 486 s each on 16 vCPUs (AMD EPYC, AMD EPYC 9755, Intel Xeon)."]}